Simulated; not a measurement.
{"material": "amorphous Hf₀.₈Sc₀.₂O₁.₃₈N₀.₃₅ on GaN", "family": "amorphous insulators on GaN and silicon carbide", "design": {"channel": "GaN", "host": "Hf", "guest": "Sc", "share": 0.2, "nitrogen": 0.2}, "what": "one cell of amorphous Hf₀.₈Sc₀.₂O₁.₃₈N₀.₃₅", "formula": "Hf32Sc8N14O55", "method": "Quenched from the melt with the learned potential PET-MAD, which also gave the vibrations, and relaxed with its cell in r²SCAN (our DFT code). The gap with vibrations is from one snapshot, so its difference from the gap at rest is noisy. A gap is at Γ. It passes over one filled level for every 20 anions, and up to as many empty ones that are spread over fewer than ten atoms. The optical permittivity is from r²SCAN in VASP.", "check_against_measurements": {"summary": "Barriers for holes were compared with 18 photoemission values from three groups, mostly of simple oxides on GaN. A change of insulator within one group's values was 0.63 eV off, against 1.03 eV for predicting no change, but among the metal oxides alone it was hardly better than predicting no change. Barriers for electrons failed the same check (1.6 eV off, no better than no change), and oxynitrides, the interface's own dipole and the other properties are unchecked.", "properties": {"barrier for holes": {"bar": "missed, with an error in a change of 0.63 eV, where 0.5 was allowed and predicting no change gives 1.03", "least_change_taken_as_resolved": "0.65 eV"}}, "failed": {"barrier for electrons": "an error in a change of 1.63 eV, against a bar of 0.50 and 1.60 for predicting no change"}}, "known_limit": "Against 12 measured cases on GaN and SiC, ten of this method's conduction edges were within about 0.8 eV, as often high as low. MgO's was about 3 eV too low, and that of an oxide of Al and Ti 1.5 eV too high. So a change in the barrier for electrons between insulators was no better than predicting none.", "caveats": ["By our own rule, a cell is partly crystallised if its cations' strongest Bragg peak is over half a perfect crystal's. Glassy ones have 0.15 to 0.4 of it, and some lie between.", "The hybrid's gaps of these glasses can miss those of real films by about 2 eV either way. Silica's is 9.9 eV against a measured 8.9 (Afanas'ev and Stesmans, 2000), and MgO's barriers on GaN are 2.3 eV for holes and 0.1 for electrons, against a measured 1.2 and 2.8 (Supardan and colleagues, 2019)."], "quench_ps": 13.8, "partly_crystallised": false, "density_g_cm3": 8.407, "optical_permittivity_zz": 4.721, "gap_ev": {"r2scan": 3.467, "hse06": 4.385, "dielectric_dependent_pbe0": 4.811, "dielectric_dependent_pbe0_with_vibrations": 4.758}, "cations": {"Hf": {"anions_around": 6.125, "median_bond_angstrom": 2.115}, "Sc": {"anions_around": 6.0, "median_bond_angstrom": 2.124}}, "largest_force_left_ev_angstrom": 0.033, "structure_from_learned_potential": {"lattice_angstrom": [[11.217, 0.0, 0.0], [0.0, 11.217, 0.0], [0.0, 0.0, 11.217]], "sites_fractional": [["Hf", 0.6591, 0.7659, 0.8115], ["Hf", 0.1188, 0.9054, 0.4628], ["Hf", 0.1052, 0.3488, 0.7401], ["O", 0.3112, 0.8791, 0.8286], ["Hf", 0.09, 0.0629, 0.7025], ["O", 0.6287, 0.4971, 0.1472], ["Hf", 0.2802, 0.1168, 0.4348], ["O", 0.9249, 0.3992, 0.7541], ["O", 0.9978, 0.9699, 0.5755], ["N", 0.2399, 0.0495, 0.6044], ["O", 0.116, 0.4865, 0.8551], ["Hf", 0.3757, 0.7702, 0.3623], ["O", 0.4368, 0.2941, 0.1128], ["N", 0.5458, 0.8253, 0.3136], ["O", 0.5335, 0.3475, 0.8424], ["O", 0.7249, 0.4307, 0.6106], ["Sc", 0.045, 0.2665, 0.4482], ["O", 0.6736, 0.4573, 0.3815], ["Hf", 0.3618, 0.925, 0.6637], ["Hf", 0.7621, 0.1304, 0.9901], ["Hf", 0.4363, 0.2652, 0.7106], ["Hf", 0.9278, 0.9863, 0.196], ["N", 0.1152, 0.9654, 0.1224], ["O", 0.7751, 0.7433, 0.408], ["O", 0.7905, 0.7159, 0.941], ["N", 0.8719, 0.5545, 0.2313], ["O", 0.0876, 0.6477, 0.2158], ["Hf", 0.6222, 0.8703, 0.1352], ["Hf", 0.1262, 0.1183, 0.011], ["O", 0.195, 0.821, 0.6273], ["N", 0.2814, 0.9343, 0.3718], ["Sc", 0.8746, 0.9053, 0.6761], ["N", 0.6674, 0.2413, 0.0903], ["O", 0.4201, 0.5125, 0.9925], ["Sc", 0.7717, 0.6186, 0.5621], ["O", 0.0282, 0.6716, 0.7148], ["Sc", 0.3083, 0.9809, 0.1793], ["O", 0.2774, 0.6309, 0.7231], ["Hf", 0.733, 0.1146, 0.4563], ["O", 0.297, 0.788, 0.1756], ["Hf", 0.4544, 0.9778, 0.9279], ["Hf", 0.2944, 0.3178, 0.2188], ["O", 0.0298, 0.7359, 0.9455], ["O", 0.2162, 0.2959, 0.3836], ["O", 0.934, 0.8077, 0.1361], ["N", 0.4673, 0.4431, 0.6121], ["Hf", 0.7728, 0.5786, 0.073], ["Hf", 0.1184, 0.7818, 0.1012], ["O", 0.9421, 0.1211, 0.0521], ["O", 0.2285, 0.4789, 0.1633], ["O", 0.6027, 0.0778, 0.9052], ["O", 0.7831, 0.1898, 0.8199], ["Hf", 0.3126, 0.4157, 0.4929], ["O", 0.847, 0.2663, 0.4728], ["O", 0.0782, 0.7237, 0.4493], ["O", 0.4386, 0.6212, 0.2579], ["O", 0.9158, 0.5625, 0.4703], ["O", 0.594, 0.6382, 0.5071], ["O", 0.8048, 0.0722, 0.628], ["N", 0.1403, 0.4291, 0.5753], ["O", 0.9901, 0.8847, 0.336], ["O", 0.3854, 0.2388, 0.5359], ["Hf", 0.5691, 0.3852, 0.023], ["O", 0.2999, 0.0523, 0.9978], ["O", 0.6977, 0.4815, 0.9275], ["Hf", 0.3387, 0.6105, 0.1144], ["Hf", 0.1422, 0.6173, 0.5771], ["Hf", 0.0291, 0.4826, 0.1645], ["N", 0.4383, 0.8092, 0.5418], ["O", 0.5564, 0.8222, 0.9712], ["O", 0.7713, 0.9221, 0.8259], ["O", 0.2901, 0.3484, 0.7785], ["O", 0.3558, 0.1441, 0.2659], ["O", 0.5422, 0.8994, 0.7534], ["Hf", 0.6412, 0.0652, 0.7247], ["Hf", 0.8248, 0.2735, 0.6654], ["Hf", 0.4331, 0.6349, 0.606], ["Sc", 0.8477, 0.4325, 0.3678], ["O", 0.4378, 0.0883, 0.7499], ["N", 0.3061, 0.604, 0.4754], ["O", 0.1658, 0.2524, 0.1144], ["O", 0.5354, 0.6355, 0.7673], ["N", 0.7752, 0.9612, 0.0796], ["N", 0.4958, 0.0053, 0.1205], ["O", 0.6152, 0.9986, 0.5324], ["O", 0.1141, 0.1841, 0.8396], ["O", 0.4277, 0.3849, 0.3544], ["Hf", 0.5731, 0.3495, 0.4819], ["Hf", 0.6283, 0.4802, 0.7567], ["Hf", 0.9346, 0.7045, 0.333], ["Sc", 0.2898, 0.5165, 0.8596], ["N", 0.6242, 0.2267, 0.6268], ["O", 0.9352, 0.5014, 0.0132], ["O", 0.6943, 0.71, 0.1657], ["O", 0.7358, 0.7958, 0.6342], ["N", 0.0231, 0.927, 0.816], ["O", 0.0115, 0.2169, 0.6335], ["Hf", 0.537, 0.1661, 0.1958], ["Hf", 0.1521, 0.779, 0.8088], ["O", 0.1026, 0.1027, 0.4073], ["O", 0.9999, 0.361, 0.2951], ["Hf", 0.6157, 0.8277, 0.4804], ["Sc", 0.941, 0.5617, 0.8382], ["Hf", 0.8928, 0.863, 0.9545], ["Sc", 0.6139, 0.6136, 0.2978], ["O", 0.7684, 0.6076, 0.7463], ["O", 0.2389, 0.6813, 0.9746], ["O", 0.6012, 0.1996, 0.3656], ["O", 0.8127, 0.0478, 0.32]]}, "structure_after_r2scan": {"lattice_angstrom": [[11.049, -0.096, -0.081], [-0.096, 11.45, 0.049], [-0.081, 0.049, 11.16]], "sites_fractional": [["Hf", 0.6538, 0.7669, 0.8108], ["Hf", 0.1195, 0.9073, 0.4644], ["Hf", 0.1059, 0.3447, 0.7411], ["O", 0.3102, 0.8782, 0.8276], ["Hf", 0.091, 0.0633, 0.7014], ["O", 0.6329, 0.4964, 0.152], ["Hf", 0.2802, 0.1182, 0.4332], ["O", 0.9242, 0.3952, 0.7555], ["O", 0.9968, 0.9725, 0.573], ["N", 0.2397, 0.0464, 0.6007], ["O", 0.1169, 0.4821, 0.8546], ["Hf", 0.3708, 0.7714, 0.3593], ["O", 0.4407, 0.293, 0.1137], ["N", 0.5444, 0.8235, 0.3141], ["O", 0.5365, 0.348, 0.8446], ["O", 0.7245, 0.4289, 0.6153], ["Sc", 0.0443, 0.2646, 0.4477], ["O", 0.6804, 0.4688, 0.392], ["Hf", 0.3611, 0.922, 0.6607], ["Hf", 0.7644, 0.1311, 0.9925], ["Hf", 0.4381, 0.2622, 0.7124], ["Hf", 0.9296, 0.9853, 0.1968], ["N", 0.1134, 0.9627, 0.121], ["O", 0.7743, 0.7353, 0.407], ["O", 0.7843, 0.7194, 0.9405], ["N", 0.8759, 0.5589, 0.2347], ["O", 0.0987, 0.6478, 0.2122], ["Hf", 0.6213, 0.8701, 0.1351], ["Hf", 0.1264, 0.116, 0.0106], ["O", 0.1938, 0.8236, 0.6269], ["N", 0.2825, 0.9365, 0.3705], ["Sc", 0.8723, 0.9104, 0.6752], ["N", 0.6716, 0.2428, 0.0899], ["O", 0.4194, 0.5126, 0.9984], ["Sc", 0.7715, 0.6176, 0.5608], ["O", 0.0266, 0.665, 0.7123], ["Sc", 0.3101, 0.9817, 0.1808], ["O", 0.2705, 0.6283, 0.7187], ["Hf", 0.7328, 0.1156, 0.4539], ["O", 0.3005, 0.7923, 0.1703], ["Hf", 0.4521, 0.9785, 0.927], ["Hf", 0.2973, 0.3164, 0.2187], ["O", 0.0287, 0.7395, 0.9428], ["O", 0.2167, 0.2928, 0.3821], ["O", 0.9356, 0.8039, 0.1408], ["N", 0.4692, 0.4433, 0.6134], ["Hf", 0.7722, 0.5841, 0.0754], ["Hf", 0.1205, 0.782, 0.0978], ["O", 0.9438, 0.1238, 0.0585], ["O", 0.2274, 0.4722, 0.1625], ["O", 0.6048, 0.0762, 0.9048], ["O", 0.7903, 0.1857, 0.8224], ["Hf", 0.311, 0.4139, 0.4931], ["O", 0.8439, 0.2693, 0.4733], ["O", 0.0888, 0.7295, 0.4402], ["O", 0.4346, 0.623, 0.2599], ["O", 0.9308, 0.5696, 0.478], ["O", 0.5917, 0.6404, 0.5109], ["O", 0.8047, 0.0748, 0.6283], ["N", 0.1337, 0.4211, 0.5712], ["O", 0.9815, 0.888, 0.3418], ["O", 0.383, 0.24, 0.5388], ["Hf", 0.5728, 0.386, 0.0256], ["O", 0.2999, 0.0508, 0.9968], ["O", 0.6989, 0.4868, 0.93], ["Hf", 0.3337, 0.609, 0.1148], ["Hf", 0.1267, 0.6067, 0.5674], ["Hf", 0.0309, 0.4864, 0.166], ["N", 0.4362, 0.8044, 0.5408], ["O", 0.5531, 0.8253, 0.9706], ["O", 0.7684, 0.9213, 0.8249], ["O", 0.2919, 0.3507, 0.7757], ["O", 0.3592, 0.1443, 0.266], ["O", 0.5401, 0.9009, 0.7503], ["Hf", 0.6404, 0.0642, 0.725], ["Hf", 0.8218, 0.272, 0.6675], ["Hf", 0.4262, 0.6328, 0.6048], ["Sc", 0.8552, 0.4398, 0.3737], ["O", 0.4354, 0.0877, 0.7521], ["N", 0.2981, 0.5964, 0.4749], ["O", 0.1712, 0.2448, 0.1136], ["O", 0.5292, 0.635, 0.7707], ["N", 0.7787, 0.959, 0.0774], ["N", 0.4986, 0.0062, 0.1219], ["O", 0.6147, 0.9972, 0.5293], ["O", 0.1176, 0.1818, 0.8389], ["O", 0.4306, 0.3872, 0.3566], ["Hf", 0.5775, 0.3526, 0.4844], ["Hf", 0.6254, 0.4842, 0.7576], ["Hf", 0.9371, 0.7107, 0.3299], ["Sc", 0.2924, 0.5168, 0.8572], ["N", 0.6225, 0.2255, 0.6305], ["O", 0.9353, 0.5076, 0.0145], ["O", 0.6914, 0.7113, 0.1658], ["O", 0.7371, 0.7944, 0.6346], ["N", 0.0208, 0.9265, 0.8126], ["O", 0.0119, 0.2147, 0.6334], ["Hf", 0.5404, 0.1661, 0.1952], ["Hf", 0.1521, 0.7747, 0.8038], ["O", 0.1011, 0.103, 0.4033], ["O", 0.0005, 0.3655, 0.2963], ["Hf", 0.6144, 0.8273, 0.4829], ["Sc", 0.9407, 0.5538, 0.8361], ["Hf", 0.8913, 0.8625, 0.9532], ["Sc", 0.6137, 0.6161, 0.3012], ["O", 0.7662, 0.6077, 0.7448], ["O", 0.2395, 0.6794, 0.9703], ["O", 0.6029, 0.2059, 0.3664], ["O", 0.8072, 0.0497, 0.317]]}, "run_times": ["r²SCAN and HSE06 on the channel's crystal in our DFT code (4 atoms): 11 s on 16 vCPUs (Intel Xeon).", "melt, quench and vibrations of the glass with PET-MAD, 6 runs (109 atoms): 2,616 to 2,756 s each on 4 vCPUs (AMD EPYC).", "r²SCAN relaxation of the glass in our DFT code, 6 runs (109 atoms): 191 to 831 s each on 16 vCPUs (AMD EPYC, Intel Xeon).", "levels of the glass in our DFT code, once with HSE06 and twice with dielectric-dependent PBE0, 6 runs (109 atoms): 595 to 1,064 s each on 16 vCPUs (AMD EPYC, Intel Xeon).", "melt and quench of the insulator on the channel with PET-MAD, 10 runs (285 atoms): 974 to 1,470 s each on 16 vCPUs (AMD EPYC, Intel Xeon).", "r²SCAN relaxation of the stack in our DFT code, 10 runs (375 atoms): 334 to 789 s each on 16 vCPUs (AMD EPYC, Intel Xeon)."]}